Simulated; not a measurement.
{"formula": "Pt2Ge3", "space_group": "Pnma", "property": "Raman spectrum", "method": {"name": "harmonic modes at Γ, from force constants by perturbation theory in r²SCAN", "program": "Our DFT code, with our own scripts for the modes and their symmetries", "known_error": "In our tests on 8 metals, half of 23 measured Raman lines were met within 2.1%, but three were 13 to 15% off."}, "notes": ["Only a few kinds of bond are examined in naming a mode's motion, so it may also stretch others.", "The lines' areas aren't calculated.", "The k-points can move a metal's low modes far: in our tests a denser mesh raised one by half in one metal, and made a large imaginary one real in another.", "Wavevectors q are in the reciprocal axes of the conventional cell.", "The values leave out spin–orbit coupling."], "caution": "Some of these results are doubtful; see the notes after them.", "values": {"lines_allowed_by_symmetry": 30, "strongest_line_cm-1": null, "strongest_line_percent_of_area": null, "strongest_line_efficiency_1e-9_per_cm_per_sr": null, "total_efficiency_1e-9_per_cm_per_sr": null, "lines": [{"frequency_cm-1": 56, "symmetry": "B3g", "kinetic_energy_and_motion": "Pt 66%, Ge 34%"}, {"frequency_cm-1": 59, "symmetry": "Ag", "kinetic_energy_and_motion": "Pt 63%, Ge 37%"}, {"frequency_cm-1": 78, "symmetry": "B1g", "kinetic_energy_and_motion": "Pt 73%, Ge 27%"}, {"frequency_cm-1": 81, "symmetry": "B3g", "kinetic_energy_and_motion": "Pt 75%, Ge 25%"}, {"frequency_cm-1": 85, "symmetry": "B1g", "kinetic_energy_and_motion": "Pt 73%, Ge 27%"}, {"frequency_cm-1": 87, "symmetry": "B2g", "kinetic_energy_and_motion": "Pt 81%, Ge 19%"}, {"frequency_cm-1": 92, "symmetry": "Ag", "kinetic_energy_and_motion": "Pt 79%, Ge 21%"}, {"frequency_cm-1": 102, "symmetry": "B2g", "kinetic_energy_and_motion": "Pt 69%, Ge 31%"}, {"frequency_cm-1": 104, "symmetry": "B2g", "kinetic_energy_and_motion": "Pt 76%, Ge 24%"}, {"frequency_cm-1": 113, "symmetry": "Ag", "kinetic_energy_and_motion": "Pt 73%, Ge 27%"}, {"frequency_cm-1": 121, "symmetry": "B2g", "kinetic_energy_and_motion": "Pt 82%, Ge 18%"}, {"frequency_cm-1": 124, "symmetry": "Ag", "kinetic_energy_and_motion": "Pt 85%, Ge 15%"}, {"frequency_cm-1": 137, "symmetry": "B1g", "kinetic_energy_and_motion": "Ge 79%, Pt 21%"}, {"frequency_cm-1": 138, "symmetry": "B3g", "kinetic_energy_and_motion": "Ge 84%, Pt 16%"}, {"frequency_cm-1": 146, "symmetry": "Ag", "kinetic_energy_and_motion": "Ge 59%, Pt 41%"}, {"frequency_cm-1": 148, "symmetry": "B2g", "kinetic_energy_and_motion": "Ge 72%, Pt 28%; stretches Pt–Ge"}, {"frequency_cm-1": 156, "symmetry": "Ag", "kinetic_energy_and_motion": "Ge 76%, Pt 24%"}, {"frequency_cm-1": 157, "symmetry": "B2g", "kinetic_energy_and_motion": "Ge 73%, Pt 27%"}, {"frequency_cm-1": 159, "symmetry": "B1g", "kinetic_energy_and_motion": "Ge 87%"}, {"frequency_cm-1": 160, "symmetry": "B3g", "kinetic_energy_and_motion": "Ge 80%, Pt 20%"}, {"frequency_cm-1": 174, "symmetry": "B1g", "kinetic_energy_and_motion": "Ge 80%, Pt 20%; stretches Pt–Ge"}, {"frequency_cm-1": 176, "symmetry": "B3g", "kinetic_energy_and_motion": "Ge 77%, Pt 23%; stretches Pt–Ge"}, {"frequency_cm-1": 190, "symmetry": "Ag", "kinetic_energy_and_motion": "Ge 92%; stretches Pt–Ge"}, {"frequency_cm-1": 193, "symmetry": "B2g", "kinetic_energy_and_motion": "Ge 86%; stretches Pt–Ge"}, {"frequency_cm-1": 216, "symmetry": "Ag", "kinetic_energy_and_motion": "Ge 81%, Pt 19%; stretches Pt–Ge"}, {"frequency_cm-1": 224, "symmetry": "B2g", "kinetic_energy_and_motion": "Ge 81%, Pt 19%; stretches Pt–Ge"}, {"frequency_cm-1": 242, "symmetry": "Ag", "kinetic_energy_and_motion": "Ge 94%; stretches Pt–Ge"}, {"frequency_cm-1": 242, "symmetry": "Ag", "kinetic_energy_and_motion": "Ge 98%"}, {"frequency_cm-1": 245, "symmetry": "B2g", "kinetic_energy_and_motion": "Ge 99%; stretches Pt–Ge and Ge–Ge"}, {"frequency_cm-1": 256, "symmetry": "B2g", "kinetic_energy_and_motion": "Ge 97%; stretches Pt–Ge and Ge–Ge"}], "optical_modes_by_where_symmetry_allows_them": {"Raman": "10Ag + 5B1g + 10B2g + 5B3g", "infrared": "9B1u + 4B2u + 9B3u", "neither Raman nor infrared": "5Au"}}, "structure": {"cell": {"a": 16.414, "b": 3.452, "c": 6.212}, "sites": [["Pt", "4c", 0.0067, 0.25, 0.1964], ["Pt", "4c", 0.3295, 0.25, 0.2077], ["Ge", "4c", 0.0707, 0.25, 0.5621], ["Ge", "4c", 0.2682, 0.25, 0.8401], ["Ge", "4c", 0.3883, 0.25, 0.5885]], "relaxed_in": "r²SCAN", "starting_structure": "a calculated one from the Materials Project"}, "ground_state": {"method": "r²SCAN", "program": "our DFT code", "energy_above_hull_meV_per_atom": 0, "magnetic_order": "none"}, "notes_on_the_results": {"notes": ["In r²SCAN the crystal has no gap, so any laser would be in resonance.", "Its harmonic spectrum, by frozen waves, has a mode of 36i cm⁻¹ at q = (0, 1/2, 1/2), so the crystal may distort at 0 K, and all of this is for the undistorted structure.", "The remaining notes are on the crystal's structure and ground state.", "An estimate puts this formula's other structure higher. It rests on a stored DFT result in ABINIT's r²SCAN, shifted by a fit to the scale of our DFT code's r²SCAN. Only the shift depends on a structure that a learned potential relaxed."]}, "run_times": {"this_property": ["Our DFT code, r²SCAN DFPT Γ-point phonons with their ground state (20 atoms, 294 k-points): 1.7 h on 16 vCPUs (AMD EPYC)."]}}